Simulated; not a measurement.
{"formula": "Zn4MnTe5", "space_group": "Cm", "property": "refractive index and optical absorption", "method": {"name": "r²SCAN+rVV10 by independent particles, moved to HSE06's gap, without excitons, local fields, phonons or spin–orbit coupling", "program": "dft", "known_error": "We have no test on magnets, and in our tests on 54 other crystals with direct gaps over 1.2 eV, it missed the refractive index measured below the gap by 3% on average."}, "notes": ["In a magnet one shift for all transitions is crude, and those within an ion's own shell, which colour many such crystals, are missing.", "Spin–orbit coupling, which is left out, narrows the band gap by an estimated 0.21 eV, and may move the onsets by as much.", "The onsets share the error of HSE06's gap. In our tests on eight chalcogenides of divalent manganese, HSE06 missed the measured gap by 0.3 eV on average, and was about 1 eV too narrow in the one oxide.", "The remaining notes are on the crystal's structure and ground state.", "Without a U, the gap in r²SCAN+rVV10 of a compound with moments on an open d shell can be several times too narrow.", "With spin–orbit coupling a gap in r²SCAN+rVV10 is usually too narrow, so it needn't be nearer the real one than the gap without.", "r²SCAN+rVV10 can choose the wrong magnetic order, or give one to a crystal that really has none."], "caution": "The crystal's structure or ground state is in some doubt; see the notes after the results.", "structure": {"cell": {"a": 14.362, "b": 4.313, "c": 10.618, "beta": 119.38}, "sites": [["Zn", "2a", 0, 0, 0], ["Zn", "2a", 0.1998, 0, 0.7959], ["Zn", "2a", 0.403, 0, 0.6063], ["Zn", "2a", 0.6041, 0, 0.4026], ["Mn", "2a", 0.802, 0, 0.2013], ["Te", "2a", 0.0065, 0, 0.2525], ["Te", "2a", 0.1969, 0, 0.0425], ["Te", "2a", 0.4003, 0, 0.8526], ["Te", "2a", 0.6002, 0, 0.6486], ["Te", "2a", 0.8039, 0, 0.458]], "relaxed_in": "r²SCAN+rVV10", "starting_structure": "a guess, made by putting other elements into another crystal's structure, and relaxing or resizing it with learned potentials"}, "values": {"refractive_index_at_long_wavelengths": 2.69, "electronic_permittivity": 7.26, "refractive_index_at_589_nm": 2.96, "refractive_index_at_589_nm_by_polarisation": {"at 30° from c": 2.95, "at 60° from a": 2.97, "at 10° from b": 2.97}, "birefringence_at_long_wavelengths": 0.01, "birefringence_at_589_nm": 0.017, "abbe_number": null, "onset_of_direct_absorption_at_1_per_μm_eV": 2.53, "onset_above_band_gap_eV": 0.05, "onset_of_direct_absorption_at_10_per_μm_eV": 3.14, "direct_absorption_at_589_nm_per_μm": 0, "efficiency_of_an_ideal_solar_cell_0.5_μm_thick_by_direct_absorption_percent": 11.7}, "ground_state": {"method": "r²SCAN+rVV10", "program": "dft", "energy_above_hull_meV_per_atom": 11, "magnetic_order": "antiferromagnetic"}, "notes_on_the_results": {"notes": ["Every transition is moved up by 0.53 eV, which makes the least direct gap 2.49 eV, as in HSE06. That is also its band gap.", "The transition across r²SCAN+rVV10's least direct gap is allowed: its Kane energy 2|p|²/m is 6.58 eV, as a mean over polarisations. That is summed over the 2 transitions within about 0.03 eV of the lowest. Another strong transition lies only 0.06 eV higher, and isn't counted.", "The polarisations' onsets lie close together: their spread, from where one reaches 1 per μm to where all do, is 0.06 eV.", "Up to 9 eV, the mean ε₂, smoothed by 0.1 eV, has a peak of 14 at 5.6 eV.", "The mean index rises by 0.3386 from 656 to 486 nm, for an Abbe number of 5.8, which doesn't count, since the crystal absorbs at or near those wavelengths.", "Sunlight (AM1.5G) offers 6.4 mA/cm² above the band gap of 2.49 eV, of which a film 500 nm thick on a mirror, with no reflection at its front, absorbs 5.8. With only the radiative loss of a perfect absorber with that gap, a film's efficiency would be 11.7%.", "The remaining notes are on the crystal's structure and ground state.", "The ground state's band edges weren't searched for again with spin–orbit coupling, so its gap with that may be too wide."]}, "run_times": {"this_property": ["HSE06 single point with band energies (20 atoms, 18 k-points, bands at 6 k-points, spin-polarised): 71 s on 32 vCPUs (AMD EPYC).", "r²SCAN+rVV10 single point with independent-particle optics (20 atoms, 80 k-points, 255 bands, k·p interpolation between the k-points, spin-polarised): 5.0 min on 16 vCPUs (AMD EPYC).", "r²SCAN+rVV10 single point with independent-particle optics (20 atoms, 80 k-points, 1 k-point for the optics, 47 empty bands, spin-polarised): 2.4 min on 16 vCPUs (AMD EPYC).", "Together these used 2.6 vCPU-hours."]}}